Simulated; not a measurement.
{"formula": "TbNiGa2", "space_group": "Cmcm", "property": "Bader charges", "method": {"name": "r²SCAN, with Bader's analysis of the density", "program": "our DFT code", "known_error": "In our tests on ten compounds of lanthanides with 4f in the core, our DFT code's charge on the lanthanide was 0.03 to 0.08 e higher than VASP's, and no other element's differed by more."}, "notes": ["A Bader charge is not an oxidation state: in a salt it's usually smaller, and in an alloy it also counts how the atoms share the space.", "Our own script averages the atoms' charges, and gives any maximum of the density on a bond between two like atoms of a non-metal or metalloid to those atoms.", "Electrons between the atoms, as in an electride, count as an atom's unless the density has a maximum there.", "The remaining notes are on the crystal's structure and ground state.", "A real form can lie above another if it is made at high pressure or temperature. DFT can also misrank two forms, as r²SCAN puts rutile above anatase, and hcp Co above bcc.", "Tb is calculated as trivalent, with its 4f electrons held in the core, so their moment and levels are left out. Its PAW file is pslibrary's, regenerated with an added f projector that was set by agreement with VASP."], "values": {"mean_charges_e": {"Tb": 1.5, "Ni": -0.83, "Ga": -0.33}, "mean_basin_volumes_Å3": {"Tb": 17.1, "Ni": 15.7, "Ga": 17.9}}, "structure": {"cell": {"a": 4.066, "b": 10.2, "c": 6.625}, "sites": [["Tb", "4c", 0, 0.0682, 0.25], ["Ni", "4c", 0, 0.7879, 0.25], ["Ga", "8f", 0, 0.3502, 0.055]], "relaxed_in": "r²SCAN", "starting_structure": "a calculated one from the Materials Project"}, "ground_state": {"method": "r²SCAN", "program": "our DFT code", "energy_above_hull_meV_per_atom": 14, "magnetic_order_without_4f_moments": "none"}, "notes_on_the_results": {"notes": ["The remaining notes are on the crystal's structure and ground state.", "The crystal lies 14 meV per atom above another structure of this formula, one built by analogy with a form of SmNiGa₂, in space group Cmmm."]}, "run_times": {"this_property": ["Our DFT code, r²SCAN single point with Bader charges (8 atoms, 640 k-points): 41 s on 4 vCPUs (AMD EPYC)."]}}